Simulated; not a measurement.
{"formula": "Ba3AlSn2O9", "space_group": "P-3m1", "property": "Bader charges", "method": {"name": "r²SCAN, with Bader's analysis of the density", "program": "our DFT code", "known_error": "In our tests on over 100 crystals, our DFT code's and VASP's mean charges of an element differed by 0.01 e in the median, and by about 0.3 e at most, in perchlorates, where our DFT code's match a calculation with all the electrons."}, "notes": ["A Bader charge is not an oxidation state: in a salt it's usually smaller, and in an alloy it also counts how the atoms share the space.", "Our own script averages the atoms' charges, and gives any maximum of the density on a bond between two like atoms of a non-metal or metalloid to those atoms.", "Electrons between the atoms, as in an electride, count as an atom's unless the density has a maximum there.", "The values leave out spin–orbit coupling.", "The remaining notes are on the crystal's structure and ground state.", "r²SCAN can give a metal moments that are too large, or that the real one lacks, and can choose the wrong order."], "caution": "The crystal's structure or ground state is in some doubt; see the notes after the results.", "values": {"mean_charges_e": {"Ba": 1.57, "Al": 2.6, "Sn": 2.57, "O": -1.38}, "mean_basin_volumes_Å3": {"Ba": 20.9, "Al": 3.4, "Sn": 9.5, "O": 12.9}}, "structure": {"cell": {"a": 5.741, "c": 7.044}, "sites": [["Ba", "1a", 0, 0, 0], ["Ba", "2d", "1/3", "2/3", 0.3355], ["Al", "1b", 0, 0, 0.5], ["Sn", "2d", "1/3", "2/3", 0.8252], ["O", "3e", 0.5, 0, 0], ["O", "6i", 0.1608, 0.8392, 0.6593]], "relaxed_in": "r²SCAN", "starting_structure": "a calculated one from the Alexandria database"}, "ground_state": {"method": "r²SCAN", "program": "our DFT code", "energy_above_hull_meV_per_atom": 85, "magnetic_order": "ferromagnetic", "kind_of_order_is_decided_in_this_method": false}, "notes_on_the_results": {"notes": ["The remaining notes are on the crystal's structure and ground state.", "The magnetic order is undecided, since a rougher run with opposed spins, which are slight within the atomic spheres, ended near or below parallel spins and wasn't followed up.", "The ground state's Fermi level lies about 0.3 eV below a gap of about 2.4 eV, with 1 hole between them for every 15 atoms. The crystal's carriers and moments are those of holes in its anions' p bands. A functional without exact exchange spreads such holes too far, and so can a hybrid on the same symmetric structure. A real crystal would probably trap them, on single anions or in bonds between two, and not be a magnetic metal."]}, "run_times": {"this_property": ["Our DFT code, r²SCAN single point with Bader charges (15 atoms, 525 k-points, spin-polarised): 26 s on 16 vCPUs (AMD EPYC)."]}}